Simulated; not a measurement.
{"formula": "Sr2Sb2Se5", "space_group": "Ima2", "property": "electric field gradients and quadrupole couplings", "method": {"name": "r²SCAN+rVV10", "program": "dft", "known_error": "In our tests on 74 crystals, 83 quadrupole couplings of various elements lay typically 10% from the measured ones, and within 25% four times in five, though small ones can be far off."}, "notes": ["The gradients are for atoms at rest. Vzz is the tensor's principal value of largest size. A coupling is the size of eQVzz/h, for the isotope's tabulated quadrupole moment Q (Stone, IAEA, INDC(NDS)-0833, 2021). A site's number counts its element's sites in the structure's order.", "Spin–orbit coupling is left out, which can move the gradients at and beside Sb. In our tests it moved some heavy elements' by next to nothing, and Bi's in Bi₂Se₃ by over half."], "caution": "Some of these results are doubtful; see the notes after them.", "structure": {"cell": {"a": 18.283, "b": 7.766, "c": 7.88}, "sites": [["Sr", "8c", 0.1104, 0.0041, 0], ["Sb", "4a", 0, 0, 0.4782], ["Sb", "4b", 0.25, 0.5045, 0.0569], ["Se", "4b", 0.25, 0.695, 0.4264], ["Se", "8c", 0.0295, 0.7288, 0.2125], ["Se", "8c", 0.1456, 0.1291, 0.3746]], "relaxed_in": "r²SCAN+rVV10", "starting_structure": "a calculated one from the Alexandria database"}, "values": {"sites": {"Sr": {"Vzz_1e21_V_per_m2": -4.2, "asymmetry": 0.48, "isotope": "87Sr", "quadrupole_coupling_size_MHz": 31.0, "highest_NQR_line_MHz": 5.06}, "Sb1": {"Vzz_1e21_V_per_m2": 13.7, "asymmetry": 0.56, "Vzz_axis": "at 84° to its shortest bond (to Se)", "isotope": "121Sb", "quadrupole_coupling_size_MHz": 179, "highest_NQR_line_MHz": 51.1}, "Sb2": {"Vzz_1e21_V_per_m2": -21.1, "asymmetry": 0.27, "Vzz_axis": "at 45° to its shortest bond (to Se)", "isotope": "121Sb", "quadrupole_coupling_size_MHz": 277, "highest_NQR_line_MHz": 82.0}, "Se1": {"Vzz_1e21_V_per_m2": 35.4, "asymmetry": 0.16}, "Se2": {"Vzz_1e21_V_per_m2": 27.3, "asymmetry": 0.19}, "Se3": {"Vzz_1e21_V_per_m2": 24.2, "asymmetry": 0.89}}}, "ground_state": {"method": "r²SCAN+rVV10", "program": "dft", "energy_above_hull_meV_per_atom": 122, "magnetic_order": "none"}, "notes_on_the_results": {"notes": ["By Löwdin's projections, Sb1's p orbital along the axis of Vzz holds 0.79 electrons, and the two across it 0.83 each on average; Sb2's p orbital along the axis of Vzz holds 1.02 electrons, and the two across it 0.79 each on average. These counts move charge from anions to cations, so they compare only between sites with like neighbours, and to about 0.03 electron. In our tests such counts followed large changes of a gradient, but not always those of about 10%.", "Where the asymmetry is near 1, Vzz's sign and axis say little.", "The remaining notes are on the crystal's structure and ground state.", "In r²SCAN+rVV10, a gap as narrow as this crystal's is often half the real one, or less."]}, "run_times": {"this_property": ["r²SCAN+rVV10 single point with electric field gradients (18 atoms, 64 k-points): 22 s on 16 vCPUs (AMD EPYC).", "r²SCAN+rVV10 single point (18 atoms, 64 k-points): 38 s on 16 vCPUs (AMD EPYC).", "Together these used 16 vCPU-minutes."]}}